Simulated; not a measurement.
{"formula": "MgZn2Al6", "space_group": "C2/m", "property": "optical response and colour of a metal", "method": {"name": "r²SCAN", "program": "dft", "known_error": "In our tests on 21 metals, its reflectance near 633 nm missed the measured one by 4 percentage points in the median, but by 19 to 28 in copper, TiN and AuAl₂, and in an earlier test by 38 in VN."}, "notes": ["The spectrum is that of independent particles, without local fields or spin–orbit coupling. The free electrons' damping isn't calculated, but taken as 0.1 eV. The transitions between bands are smeared by 0.1 eV, and their lifetimes, which would smooth peaks and dips, are left out.", "A reflectance is a flat surface's at normal incidence, and the colour is that of its mirror reflection in daylight. They and ε are means over polarisations. The film is free-standing and has that mean ε, and the sunlight is AM1.5G. The sphere is far smaller than the wavelength, and a value for a range is a mean over photon energy. The dip is the lowest clear local minimum from 390 to 750 nm, and its place is only rough.", "The lowest plasmon is taken as the first energy at which ε₁ rises through zero with an ε₂ under 2, or under 5 if that zero is sharp. The strongest peak of energy loss can lie far higher. Over 8 eV ε₁ often grazes zero, so the plasmon can be many eV wide, and another zero could have counted. Its energy hasn't been tested against measurement."], "values": {"unscreened_plasma_energy_of_free_electrons_eV": 9.81, "least_unscreened_plasma_energy_over_polarisations_eV": 9.14, "polarisation_of_plasmon_and_onset": "in the direction in which the crystal conducts best", "lowest_plasmon_eV": 14.99, "interband_onset_eV": null, "reflectance_percent": {"450 nm": 88, "550 nm": 87, "633 nm": 84, "650 nm": 83}, "permittivity_at_633_nm": {"ε1": -44, "ε2": 36}, "dip_in_reflectance": {"wavelength_nm": 700, "reflectance_percent": 80}, "interband_ε2": {"0.5 eV": 206, "0.75 eV": 82, "1 eV": 40, "1.25 eV": 28, "1.5 eV": 25, "2 eV": 32, "3 eV": 7.7, "5 eV": 1.4}, "plasmonic_quality_−ε1/ε2_at_633_nm": 1.2, "colour_CIELAB": {"L*": 95, "a*": -1, "b*": -1, "C*": 2}, "sunlight_absorbed_by_an_opaque_piece_percent": 11, "daylight_through_a_10_nm_film_percent": 8, "width_of_hyperbolic_range_eV": 0.0, "absorption_of_a_small_sphere_in_water_um2_per_um3": {"400 to 700 nm": 3.7, "700 to 1350 nm": 1.2}, "mean_interband_ε2_from_800_to_2500_nm": 61}, "structure": {"cell": {"a": 12.201, "b": 3.997, "c": 6.339, "beta": 108.76}, "sites": [["Mg", "2a", 0, 0, 0], ["Zn", "4i", 0.4453, 0, 0.6639], ["Al", "4i", 0.1102, 0, 0.6585], ["Al", "4i", 0.2251, 0, 0.3371], ["Al", "4i", 0.3293, 0, 0.9975]], "relaxed_in": "r²SCAN", "starting_structure": "a calculated one from the Alexandria database"}, "ground_state": {"method": "r²SCAN", "program": "dft", "energy_above_hull_meV_per_atom": 87, "magnetic_order": "none"}, "notes_on_the_results": {"notes": ["The free electrons' plasma energy is 9.81 eV (10.4 along b, 9.8 at 40° from c and 9.1 at 22° from a). The plasmon is given for light polarised in the direction in which the crystal conducts best. With the transitions between bands, the lowest plasmon lies at 14.99 eV, where that polarisation's ε₁ rises through zero and ε₂, with the free electrons' part, is 0.20.", "Up to 8 eV, the mean ε₂ of the transitions between bands has a local peak of 38 at 1.8 eV. For light polarised in the direction in which the crystal conducts best, the ε₂ of the transitions between bands is already over 1 at 0.3 eV, the lowest energy that is looked at, so no onset is given. A clear window, in which it stays under 1 just above the plasmon, is looked for only where the plasmon lies under 5 eV.", "At 633 nm, depending on the polarisation, the reflectance runs from 82 to 85%, a contrast of 3 points.", "Between 0.5 and 5 eV, a small sphere of it in water absorbs with its most prominent peak at 1.75 eV, where its cross-section for each volume is 3.1 μm² per μm³ and ε is −23 + 32i for the polarisation that absorbs most. By 5 eV that cross-section has risen further, to 32. The sphere's plasmon needs ε₁ near −3.5 and a small ε₂."]}, "run_times": {"this_property": ["r²SCAN single point with independent-particle optics (9 atoms, 432 k-points, 74 bands, k·p interpolation between the k-points): 2.0 min on 4 vCPUs (AMD EPYC)."]}}